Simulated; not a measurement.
{"kind": "the pinning of a ferroelectric domain wall by a point defect", "material": "ZrO₂", "phase": "the polar orthorhombic phase (Pca2₁), with its long axis a, its polar and spacer layers of oxygen stacked along b, and its polar axis c. Its non-polar parent is taken as the cubic fluorite", "condition": "on its own relaxed lattice", "wall": "180° wall on (100), with the tetragonal pattern kept and the polar layers in register", "domains": "B is A under the operation (−a,b,−c) about a cation's site of the cubic fluorite. The tetragonal pattern is the oxygen columns' alternating shift along a.", "route": "As the wall moves, each oxygen stays within its own tetrahedron of cations.", "defect": "a proton bound to O, with a charge of +1", "site": "at (0.25, 0.75, 0.25) of the non-polar parent's cell. The oxygen's site has 3 cation neighbours in A and 3 in B", "method": "Plane-wave PAW DFT at 0 K, with no applied field and no zero-point energy, in our DFT code, whose builds are named with the runs below. The main method is r²SCAN+rVV10, on whose forces the structures were relaxed. The periodic cell has 192 sites and two walls, and is 42 Å long. Its vectors are held at the clean cell's, midway through a step. The defect repeats every 7.2 Å along the wall, one to 51 Å², and every energy is for that area. A uniform background balances its charge, with no correction. Its images make a charged sheet, whose field can attract a wall that is more polarisable than a domain. One wall was put at 6 places, 2.6 Å apart. At each, the defect began on its own site, wherever the switching had carried that, and its diffusion wasn't searched. Deep in a domain the defect lies 10.6 Å or more from either wall. Each time DFT relaxed it, the learned potential PET-MAD then relaxed 11 shaken copies, and DFT tried the lowest other forms that it found, and those from the wall's other places, if any. PET-MAD also relaxed up to 12 starts each time with one nearby oxygen moved by about 1 Å. DFT tried up to three low forms from those, and any like forms from the other places, short of a hop, which lowered none of the structures. Switching carries the defect along, and a wall that leaves it behind wasn't calculated. A wall's stated distance leaves out any slide or lean of under a fifth of a step. At its lowest place, the host's moves and any empty site count from a clean cell whose wall lies only about there, which can shift them by 0.1 Å or more. A climbing elastic band joins each place to the next. It began on the clean wall's path, and on another too where PET-MAD found a lower one from other orders of the moving rows. The values in r²SCAN, PBEsol, LDA and HSE06 are single points on the main method's structures, stretched to each one's own lattice, which tend to agree better than separate relaxations would. Our DFT code's energies are on a shifted 2×2×1 k-mesh, at a cutoff of 540 eV (510 in HSE06). Its search for lower electronic states was on for each of those points, which were closed shells, without spin.", "numerical_checks": "For 55 cases in AlN, GaN and ZnO, a cell of 1.5 or 2 times the area, with longer columns, changed 54 bindings by 0.012 eV on average (7% of their mean size, and 0.15 eV at most, though some under 0.04 eV rose by half or more), and one by 0.22 eV, or 46% (GaN's N vacancy with a charge of +3, which took another form in the wider cell). But the barrier through the defect, less the clean wall's, fell in 46 of the 47 that have one, on average by about 100% of its mean size, and in nine enough to change its sign. For three defects in PbTiO₃, at 2.25 times the area, those two changes were 27% and 87%. For six at HfO₂'s Pbca wall, at twice the area, they were 7% and 104%, and for a charged vacancy the second changed sign. At another of HfO₂'s (010) walls three bindings fell by 8 to 38%, most for a charged vacancy that had held the wall partway through a step. So barriers, and such bindings, hold only for the cell that is named. Other walls of fluorites, and the niobates, hadn't been compared so. In 16 cases VASP's bindings on the same structures differed by 4% on average. Three times as many shaken copies changed none of 15 defects in AlN, HfO₂ and PbTiO₃ by over 1 meV, but shakes can miss a lower form altogether. Only fluorites can have had such starts, and the method says if they did. ", "series": ["The 180° wall on (100), with the tetragonal pattern kept and the polar layers in register, moving so that each oxygen stays within its own tetrahedron of cations, in ZrO₂, on its own relaxed lattice, with a defect at (0.25, 0.75, 0.25) of the non-polar parent's cell, in a supercell of 192 sites, changing the defect", "The 180° wall on (100), with the tetragonal pattern kept and the polar layers in register, moving so that each oxygen stays within its own tetrahedron of cations, with a proton bound to O, with a charge of +1, at (0.25, 0.75, 0.25) of the non-polar parent's cell, in a supercell of 192 sites, changing the crystal"], "lab_check": "No measured wall energy, barrier or binding energy was found for HfO₂ or ZrO₂, so these values are unchecked. Of the first twelve 180° walls calculated in Hf₀.₅Zr₀.₅O₂, the main method's lowest is the one that is locally Pbca, which is the one that has been imaged (PMC8814215). That is a weak test, since earlier calculations agree. A preprint's line scans find more La at two of HfO₂'s walls than in the domains (arXiv:2603.15041), and our mark, set beforehand, was that La paired with a vacancy binds by over 0.05 eV at more than half of the walls. It does so at four of the six that were calculated, one of them by only 0.07 eV, and the other two give no binding, since the vacancy hops. That too is weak, as it tests only a sign, and our rule for telling a hop was settled after those runs.", "doubts": ["A free wall's step shifts one domain by 0.6 Å against the other. The fixed cell hinders that, which favours places midway through a step.", "Some of these results are doubtful; see the notes after them."], "frame": "The wall lies in the xy plane, with the domain A above it and B below, and a step moves it upwards, so that B grows. From the non-polar parent, A's cations are shifted against its anions towards +x, and B's towards −x, and at a 90° wall both towards +z as well. A row is a line of atoms along x.", "meanings": "The binding energy is how far the lowest of the wall's places lies below the defect deep in the domain that it prefers. It's about zero or negative for a defect that repels the wall. It's counted from the named site, and another may be far lower even in a domain.", "binding_energy_eV": {"r²SCAN+rVV10": -0.008, "r²SCAN": -0.008, "PBEsol": -0.003, "LDA": 0.004, "HSE06": -0.007}, "energy_deep_in_B_less_that_deep_in_A_eV": {"r²SCAN+rVV10": -0.006, "r²SCAN": -0.008, "PBEsol": -0.005, "LDA": -0.004, "HSE06": -0.008}, "clean_wall's_barrier_eV": {"r²SCAN+rVV10": 0.171, "r²SCAN": 0.182, "PBEsol": 0.198, "LDA": 0.186, "HSE06": 0.21}, "agreement": "Every method puts the defect's binding energy to the wall within 0.02 of zero.", "as_the_wall_passes": {"states": ["defect deep in A", "wall 5.3 Å below the proton's anion", "top of band 1", "wall 2.6 Å below the proton's anion", "top of band 2", "wall 0.0 Å below the proton's anion", "top of band 3, after a hop", "wall 2.6 Å above the proton's anion", "top of band 4", "wall 5.2 Å above the proton's anion", "top of band 5", "wall 7.9 Å above the proton's anion", "defect deep in B"], "energies_eV": {"r²SCAN+rVV10": [0.0, 0.032, 0.215, 0.049, 0.333, 0.158, 0.734, 0.071, 0.292, 0.005, 0.169, 0.001, -0.006], "r²SCAN": [0.0, 0.029, 0.22, 0.04, 0.326, 0.163, 0.714, 0.053, 0.294, 0.007, 0.182, 0.001, -0.008], "PBEsol": [0.0, 0.029, 0.238, 0.041, 0.349, 0.112, 0.605, 0.044, 0.307, -0.002, 0.191, -0.001, -0.005], "LDA": [0.0, 0.031, 0.236, 0.053, 0.371, 0.078, 0.585, 0.056, 0.304, -0.007, 0.175, -0.001, -0.004], "HSE06": [0.0, 0.028, 0.242, 0.032, 0.339, 0.164, 0.707, 0.032, 0.309, 0.003, 0.205, -0.002, -0.008]}}, "in_r²SCAN+rVV10": {"clean_wall_energy_mJ_per_m2": 215, "single_domain": {"lattice_Å": {"a": 5.271, "b": 5.06, "c": 5.083}, "change_of_polarisation_as_the_wall_passes_by_Berry_phases_µC_per_cm2": 107.4}, "deep_in_A": {"a proton bound to O": {"distances_to_the_nearest_counter_ions_Å": [0.97, 1.97], "Bader_charge": 0.57}, "furthest_move_of_a_host_atom": "Zr, by 0.16 Å"}, "deep_in_B": {"a proton bound to O": {"distances_to_the_nearest_counter_ions_Å": [0.97, 1.97], "Bader_charge": 0.57}, "furthest_move_of_a_host_atom": "Zr, by 0.16 Å"}, "at_the_lowest_of_the_wall's_places": {"a proton bound to O": {"distances_to_the_nearest_counter_ions_Å": [0.97, 1.97], "Bader_charge": 0.57}, "furthest_move_of_a_host_atom": "Zr, by 0.16 Å"}}, "from_the_last_filled_level_to_the_first_empty_one_on_the_k-mesh_deep_in_A_deep_in_B_and_at_the_lowest_place_eV": {"about": "The charged sheet bends the bands across this cell, which can narrow these by 1 eV or more, and in a squat cell its images can widen them. So they're neither the crystal's gap nor a lone defect's level.", "r²SCAN+rVV10": [3.93, 3.93, 3.86], "HSE06": [4.99, 4.99, 4.92], "with_the_walls_and_no_defect": {"r²SCAN+rVV10": 4.37, "HSE06": 5.52}}, "structure_in_r²SCAN+rVV10": {"about": "The atoms within 3.9 Å of the defect at the lowest of the wall's places, in Å from it.", "atoms": ["H 0.000 0.000 0.000", "O -0.316 -0.556 -0.735", "O -0.970 1.332 1.071", "O -0.434 -1.311 1.773", "Zr -2.349 0.433 -0.266", "O 1.553 1.380 1.314", "Zr 0.281 -2.446 0.128", "O -0.984 1.733 -1.530", "O 2.099 -1.316 0.599", "O 1.555 1.756 -1.333", "Zr 0.323 0.446 -2.675", "Zr 0.273 0.382 2.738", "Zr 0.287 2.770 0.051", "Zr 2.829 0.380 -0.273", "O 2.166 -0.581 -2.057", "O -2.959 -1.303 0.599", "O -2.919 -0.591 -2.022", "O -0.393 -1.302 -3.376", "O -0.978 -3.250 -1.474", "O 1.547 -3.279 -1.331"]}, "notes_on_the_results": {"doubts": ["In 1 of the 13 states, which are marked below, the proton is hopping between two oxygens. Their energies include that hop, so no binding, barrier or difference between the domains is given that would rest on them.", "The clean barrier in this cell is 16% below that of the same wall in its narrowest cell, for equal areas.", "Band 3 has more humps than its images resolve, so a lower form or path may have been missed."]}, "run_times": ["r²SCAN+rVV10 relaxation of the unit cell in our DFT code, with starts or steps proposed by the learned potential PET-MAD, and its Berry phases (12 atoms): 42 s on 8 vCPUs (AMD EPYC).", "r²SCAN+rVV10 relaxations and elastic bands of a clean wall in our DFT code, with starts or steps proposed by the learned potential PET-MAD and a rough term for long-range fields (96 atoms): 1,447 s on 16 vCPUs (Intel Xeon).", "r²SCAN+rVV10 single points in our DFT code, with a search for lower electronic states, 3 runs (96 to 193 atoms): 951 to 3,739 s each on 16 vCPUs (AMD EPYC, Intel Xeon).", "r²SCAN+rVV10 relaxations and elastic bands of the clean wall in the defect's cell, in our DFT code, with starts or steps proposed by the learned potential PET-MAD (192 atoms): 2,774 s on 32 vCPUs (Intel Xeon).", "r²SCAN+rVV10 relaxations of the defect with the wall at one place, in our DFT code, with starts or steps proposed by the learned potential PET-MAD, 8 runs (193 atoms): 346 to 737 s each on 16 vCPUs (AMD EPYC, Intel Xeon).", "r²SCAN+rVV10 relaxations in our DFT code, where the defect's forms at the wall's places differed, from each other's: 12 s on 16 vCPUs (Intel Xeon).", "a search by the learned potential PET-MAD for forms of the defect with one anion moved far, and r²SCAN+rVV10 relaxations in our DFT code of any low ones, 8 runs (193 atoms): 137 to 369 s each on 16 vCPUs (AMD EPYC, Intel Xeon).", "r²SCAN+rVV10 elastic bands of one step of the wall, in our DFT code, with starts or steps proposed by the learned potential PET-MAD, 5 runs (193 atoms): 963 to 10,879 s each on 16 vCPUs (AMD EPYC, Intel Xeon).", "r²SCAN relaxation of the unit cell in our DFT code, with starts or steps proposed by the learned potential PET-MAD, and its Berry phases (12 atoms): 49 s on 8 vCPUs (AMD EPYC).", "r²SCAN single points in our DFT code, with a search for lower electronic states, 2 runs (192 to 193 atoms): 1,492 to 2,332 s each on 16 vCPUs (AMD EPYC, Intel Xeon).", "PBEsol relaxation of the unit cell in our DFT code, with starts or steps proposed by the learned potential PET-MAD, and its Berry phases (12 atoms): 51 s on 8 vCPUs (AMD EPYC).", "PBEsol single points in our DFT code, with a search for lower electronic states, 2 runs (192 to 193 atoms): 254 to 473 s each on 16 vCPUs (Intel Xeon).", "LDA relaxation of the unit cell in our DFT code, with starts or steps proposed by the learned potential PET-MAD, and its Berry phases (12 atoms): 42 s on 8 vCPUs (AMD EPYC).", "LDA single points in our DFT code, with a search for lower electronic states, 2 runs (192 to 193 atoms): 853 to 1,209 s each on 16 vCPUs (Intel Xeon).", "HSE06 relaxation of the unit cell in our DFT code, with starts or steps proposed by the learned potential PET-MAD (12 atoms): 51 s on 8 vCPUs (AMD EPYC).", "HSE06 single points in our DFT code, with a search for lower electronic states, 2 runs (192 to 193 atoms): 2,935 to 7,115 s each on 32 vCPUs (AMD EPYC, Intel Xeon)."]}